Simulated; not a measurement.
{"formula": "TaNi2", "space_group": "I4/mmm", "property": "electric field gradients and quadrupole couplings", "method": {"name": "r²SCAN", "program": "our DFT code", "known_error": "In our tests on 74 crystals, 83 quadrupole couplings of various elements lay typically 10% from the measured ones, and within 25% four times in five, though small ones can be far off."}, "notes": ["The gradients are for atoms at rest. Vzz is the tensor's principal value of largest size. A coupling is the size of eQVzz/h, for the isotope's tabulated quadrupole moment Q (Stone, IAEA, INDC(NDS)-0833, 2021).", "Spin–orbit coupling is left out, which can move the gradients at and beside Ta. In our tests it moved some heavy elements' by next to nothing, and Bi's in Bi₂Se₃ by over half.", "The gradient at Ni is less sure than the known error says. In our repeats of gradients over 0.3 × 10²¹ V/m² that passed our other checks, our DFT code's and VASP's sizes differed by over a quarter at 17 of 48 sites of Ni and 12 of 44 of Ir, against 4% of all others."], "caution": "Some of these results are doubtful; see the notes after them.", "structure": {"cell": {"a": 3.145, "c": 7.827}, "sites": [["Ta", "2a", 0, 0, 0], ["Ni", "4e", 0, 0, 0.3336]], "relaxed_in": "r²SCAN", "starting_structure": "a guess, made by putting other elements into a known structure and scaling its cell"}, "values": {"sites": {"Ta": {"Vzz_1e21_V_per_m2": 3.94, "asymmetry": 0.0, "isotope": "181Ta", "quadrupole_coupling_size_MHz": 302, "highest_NQR_line_MHz": 64.7}, "Ni": {"Vzz_1e21_V_per_m2": -2.3, "asymmetry": 0.0, "Vzz_axis": "along c (along its bonds to Ni and Ta)", "isotope": "61Ni", "quadrupole_coupling_size_MHz": 8.99, "highest_NQR_line_MHz": 4.5}}}, "ground_state": {"method": "r²SCAN", "program": "our DFT code", "energy_above_hull_meV_per_atom": 4, "magnetic_order": "none"}, "notes_on_the_results": {"notes": ["By Löwdin's projections, Ni's d orbitals hold 8.81 electrons, and dxy + dx²−y² − (dxz + dyz)/2 − dz² is +0.03, with z along the axis of Vzz. These counts move charge from anions to cations, so they compare only between sites with like neighbours, and to about 0.03 electron. A positive imbalance makes Vzz more positive, but uneven p orbitals, which aren't counted, often outweigh it.", "At Ta, a coarser mesh of k-points may change the gradient by up to a quarter, or by 0.04 × 10²¹ V/m² where it is small.", "The remaining notes are on the crystal's structure and ground state.", "The crystal's relaxation began in space group Immm with 3 atoms in the primitive cell, and ended within 0.03 Å of the higher symmetry of space group I4/mmm."]}, "run_times": {"this_property": ["Our DFT code, r²SCAN single point with electric field gradients (3 atoms, 25,000 k-points): 54 s on 16 vCPUs (Intel Xeon).", "Our DFT code, r²SCAN single point with electric field gradients (3 atoms, 10,240 k-points): 43 s on 4 vCPUs (Intel Xeon).", "Our DFT code, r²SCAN single point (3 atoms, 5,400 k-points): 29 s on 4 vCPUs (Intel Xeon).", "Together these used 19 vCPU-minutes."]}}